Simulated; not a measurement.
{"formula": "C28H22N4", "space_group": "P-1", "property": "Bader charges", "method": {"name": "r²SCAN+rVV10, with Bader's analysis of the density", "program": "our DFT code", "known_error": "In our tests on over 100 crystals, our DFT code's and VASP's mean charges of an element differed by 0.01 e in the median, and by about 0.3 e at most, in perchlorates, where our DFT code's match a calculation with all the electrons."}, "notes": ["Sites are numbered by element in the order of the structure's list, and are given only where an element's atoms differ by 0.05 e or more.", "A Bader charge is not an oxidation state: in a salt it's usually smaller, and in an alloy it also counts how the atoms share the space.", "Our own script averages the atoms' charges, and gives any maximum of the density on a bond between two like atoms of a non-metal or metalloid to those atoms.", "The remaining notes are on the crystal's structure and ground state.", "In a crystal of molecules, the gap in r²SCAN+rVV10 was typically 35 to 45% narrower than by G₀W₀ in our tests."], "structure": {"cell": {"a": 7.032, "b": 7.546, "c": 9.62, "alpha": 85.52, "beta": 75.86, "gamma": 75.34}, "sites": [["C", "2i", 0.0021, 0.4548, 0.2631], ["C", "2i", 0.037, 0.6248, 0.2698], ["C", "2i", 0.0796, 0.2082, 0.7871], ["C", "2i", 0.1105, 0.298, 0.3244], ["C", "2i", 0.1324, 0.2124, 0.9176], ["C", "2i", 0.1472, 0.0439, 0.7119], ["C", "2i", 0.242, 0.056, 0.9741], ["C", "2i", 0.259, 0.8894, 0.768], ["C", "2i", 0.2528, 0.3128, 0.3952], ["C", "2i", 0.2941, 0.4839, 0.4024], ["C", "2i", 0.3046, 0.8912, 0.9013], ["C", "2i", 0.3939, 0.7358, 0.416], ["C", "2i", 0.4127, 0.7187, 0.964], ["C", "2i", 0.43, 0.5502, 0.4584], ["H", "2i", 0.0815, 0.338, 0.978], ["H", "2i", 0.1185, 0.5541, 0.7856], ["H", "2i", 0.0806, 0.1657, 0.3168], ["H", "2i", 0.1103, 0.0374, 0.6098], ["H", "2i", 0.275, 0.06, 0.0781], ["H", "2i", 0.3089, 0.7631, 0.7084], ["H", "2i", 0.3351, 0.1933, 0.4434], ["H", "2i", 0.334, 0.6101, 0.9672], ["H", "2i", 0.4231, 0.7391, 0.0726], ["H", "2i", 0.4344, 0.331, 0.1016], ["H", "2i", 0.47, 0.8374, 0.4323], ["N", "2i", 0.1861, 0.6346, 0.3367], ["N", "2i", 0.2479, 0.7882, 0.3445]], "relaxed_in": "r²SCAN+rVV10", "starting_structure": "a measured one from the Crystallography Open Database"}, "values": {"mean_charges_e": {"C": 0.08, "H": 0.05, "N": -0.81}, "charges_of_unlike_sites_e": {"C1": 0.0, "C2": 0.4, "C3": 0.01, "C4": -0.02, "C5": -0.04, "C6": -0.04, "C7": -0.02, "C8": -0.05, "C9": 0.0, "C10": 0.33, "C11": 0.0, "C12": 0.5, "C13": -0.02, "C14": 0.01, "H1": 0.04, "H2": 0.06, "H3": 0.09, "H4": 0.07, "H5": 0.06, "H6": 0.04, "H7": 0.06, "H8": 0.01, "H9": 0.04, "H10": 0.03, "H11": 0.07, "N1": -0.91, "N2": -0.71}, "mean_basin_volumes_Å3": {"C": 10.2, "H": 6.3, "N": 12.6}}, "ground_state": {"method": "r²SCAN+rVV10", "program": "our DFT code", "energy_above_hull_meV_per_atom": 195, "magnetic_order": "none"}, "notes_on_the_results": {"notes": ["The remaining notes are on the crystal's structure and ground state.", "Its volume ends 6% smaller than in the measured structure from which it began. The calculation leaves out thermal and zero-point expansion."]}, "run_times": {"this_property": ["Our DFT code, r²SCAN+rVV10 single point with Bader charges (54 atoms, 90 k-points): 37 s on 16 vCPUs (AMD EPYC)."]}}